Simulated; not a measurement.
{"formula": "Ba4Sr3", "space_group": "I4/mmm", "property": "Bader charges", "method": {"name": "r²SCAN, with Bader's analysis of the density", "program": "our DFT code", "known_error": "In our tests on over 100 crystals, our DFT code's and VASP's mean charges of an element differed by 0.01 e in the median, and by about 0.3 e at most, in perchlorates, where our DFT code's match a calculation with all the electrons."}, "notes": ["Sites are numbered by element in the order of the structure's list, and are given only where an element's atoms differ by 0.05 e or more.", "A Bader charge is not an oxidation state: in a salt it's usually smaller, and in an alloy it also counts how the atoms share the space.", "Our own script averages the atoms' charges, and gives any maximum of the density on a bond between two like atoms of a non-metal or metalloid to those atoms."], "caution": "Some of these results are doubtful; see the notes after them.", "values": {"mean_charges_e": null}, "structure": {"cell": {"a": 5.02, "c": 34.485}, "sites": [["Ba", "4e", 0, 0, 0.1464], ["Ba", "4e", 0, 0, 0.4286], ["Sr", "2a", 0, 0, 0], ["Sr", "4e", 0, 0, 0.2825]], "relaxed_in": "r²SCAN", "starting_structure": "a calculated one from the Alexandria database"}, "ground_state": {"method": "r²SCAN", "program": "our DFT code", "energy_above_hull_meV_per_atom": 12, "magnetic_order": "ferromagnetic", "kind_of_order_is_decided_in_this_method": false}, "notes_on_the_results": {"notes": ["A run for this analysis departs from the ground state's: a moment differs by 0.57 μB. So one of the two isn't converged, or they are in different states. For that reason its figures, which follow, don't count as the crystal's values.", "Bader charges, in e, as each element's mean: Ba +0.22 and Sr −0.30.", "Where an element's atoms differ, their charges by site are: Sr1 −0.45 and Sr2 −0.22.", "The atoms' regions have mean volumes, in Å³, of: Ba 59.3 and Sr 65.8.", "The remaining notes are on the crystal's structure and ground state.", "The magnetic order is undecided, since a rougher run with opposed spins, which are slight within the atomic spheres, ended near or below parallel spins and wasn't followed up. DFT often gives a metal weak moments that the real one lacks, so this one's may not be real."]}, "run_times": {"this_property": ["Our DFT code, r²SCAN single point with Bader charges, 2 runs (7 atoms, 200 k-points, spin-polarised): 4.2 to 9.7 min each on 4 vCPUs (AMD EPYC)."]}}